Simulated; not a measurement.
{"formula": "RbPbMoF6", "space_group": "Imma", "property": "Bader charges", "method": {"name": "r²SCAN+U (U = 2.7 eV on Mo), with Bader's analysis of the density", "program": "our DFT code", "known_error": "In our tests on over 100 crystals, our DFT code's and VASP's mean charges of an element differed by 0.01 e in the median, and by about 0.3 e at most, in perchlorates, where our DFT code's match a calculation with all the electrons."}, "notes": ["A Bader charge is not an oxidation state: in a salt it's usually smaller, and in an alloy it also counts how the atoms share the space.", "Our own script averages the atoms' charges, and gives any maximum of the density on a bond between two like atoms of a non-metal or metalloid to those atoms.", "The values leave out spin–orbit coupling.", "The remaining notes are on the crystal's structure and ground state.", "The gap in r²SCAN+U may be too narrow, but a U on Mo or W can also open a gap in a crystal that is really a metal.", "r²SCAN+U can choose the wrong magnetic order, or give one to a crystal that really has none."], "caution": "The crystal's structure or ground state is in some doubt; see the notes after the results.", "structure": {"cell": {"a": 7.669, "b": 7.992, "c": 10.776}, "sites": [["Rb", "4e", 0, 0.25, 0.5943], ["Pb", "4a", 0, 0, 0], ["Mo", "4c", 0.25, 0.25, 0.25], ["F", "4e", 0, 0.25, 0.1755], ["F", "4e", 0, 0.25, 0.8762], ["F", "16j", 0.2148, 0.071, 0.3833]], "relaxed_in": "r²SCAN+U (U = 2.7 eV on Mo)", "starting_structure": "a calculated one from the Alexandria database"}, "values": {"mean_charges_e": {"Rb": 0.93, "Pb": 1.62, "Mo": 2.15, "F": -0.78}, "mean_basin_volumes_Å3": {"Rb": 28.7, "Pb": 21.2, "Mo": 13.2, "F": 16.4}}, "ground_state": {"method": "r²SCAN+U", "program": "our DFT code", "energy_above_hull_meV_per_atom": 31, "magnetic_order": "ferromagnetic", "kind_of_order_is_decided_in_this_method": false}, "notes_on_the_results": {"notes": ["The basins leave out 2% of the cell, where the density is under 0.001 electrons per bohr³.", "The remaining notes are on the crystal's structure and ground state.", "The magnetic order is undecided, since the lowest states are too close to rank with confidence.", "The gap depends on the order: in r²SCAN+U and on the same k-points, another state, with opposed spins and no net moment, has a gap that is 0.11 eV wider."]}, "run_times": {"this_property": ["Our DFT code, r²SCAN+U single point with Bader charges (18 atoms, 128 k-points, spin-polarised): 28 s on 16 vCPUs (Intel Xeon)."]}}